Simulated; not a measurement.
{"formula": "PtAl", "space_group": "P2_13", "property": "electron–phonon coupling and superconductivity", "method": {"name": "Harmonic phonons and their coupling to the electrons by linear response in PBEsol, with spin–orbit coupling, and then the isotropic Eliashberg equations, with an assumed μ* of 0.13, the conventional value (arXiv:cond-mat/9604124), which we take at the phonons' root mean square energy", "program": "dft", "known_error": "In our tests on 11 heavy superconductors it gave 0.4 to 3.4 times the measured transition temperatures, and typically 0.8 times."}, "notes": ["The mesh of phonons stands for a supercell 15 Å wide. The electrons' smearing of 0.4 eV, with which the phonons were calculated, can hide a weak charge-density wave. For the sums over the Fermi surface, the phonons and their coupling were interpolated onto a much denser mesh.", "A transition temperature of zero means that none was found down to 0.1 K.", "It's in PBEsol since we don't run r²SCAN's linear response with spin–orbit coupling."], "caution": "Some of these results are doubtful; see the notes after them.", "structure": {"cell": {"a": 4.879}, "sites": [["Pt", "4a", 0.0951, 0.0951, 0.0951], ["Al", "4a", 0.4059, 0.4059, 0.4059]], "relaxed_in": "r²SCAN", "starting_structure": "a calculated one from the Materials Project"}, "values": {"electron_phonon_coupling_lambda": 0.17, "lambda_by_the_element_that_moves": {"Pt": 0.12, "Al": 0.05}, "three_lowest_branches_share_of_lambda_percent": 23, "most_strongly_coupled_share_of_the_zone_that_gives_half_of_lambda_percent": 36, "superconducting_temperature_K": 0.0, "superconducting_temperature_at_other_mu_star_K": {"0.10": 0, "0.16": 0}, "superconducting_temperature_anisotropic_K": 0.0, "sommerfeld_coefficient_with_phonon_enhancement_mJ_per_K2_per_mol_of_formula_units": 0.94, "states_of_both_spins_at_fermi_level_per_eV_per_atom": 0.17, "plasma_energy_eV": 2.5, "root_mean_square_fermi_speed_1e6_m_per_s": 0.45, "coupling_weighted_logarithmic_mean_phonon_energy_meV": 16, "coupling_weighted_root_mean_square_phonon_energy_meV": 23, "lambda_times_mean_square_phonon_energy_meV2": 88, "phonon_energy_below_which_half_of_lambda_lies_meV": 13, "highest_phonon_energy_meV": 47}, "measured": ["The measured resistivity is 51 μΩ cm, of which about 5 μΩ cm is residual, at 300 K, by electrical transport, on a single crystal (Saini et al., arXiv:2206.01159, 2022).", "The measured Sommerfeld coefficient is about 0.86 mJ/K² per mole of formula units, at low temperatures, from the heat capacity, on a single crystal (Saini et al., arXiv:2310.04717, 2023).", "A measured resistivity includes scattering by defects, and in a magnet by spins.", "A measured coefficient includes the enhancement of the electrons' mass by phonons and by spin fluctuations.", "Measured: Sommerfeld coefficient 0.43 mJ/(K² mol of atoms) (roughly, at low temperatures, from the heat capacity, on a single crystal)."], "ground_state": {"method": "r²SCAN", "program": "dft", "energy_above_hull_meV_per_atom": 0, "magnetic_order": "none"}, "notes_on_the_results": {"notes": ["Those differ slightly, which adds to the error of any difference between the runs, and can by itself fail a check.", "The values aren't for the structure given, but for the one to which it relaxes again in PBEsol without spin–orbit coupling, where its volume is 0.6% smaller.", "With an eighth of the points on the mesh for the Fermi surface, λ comes out within 1%. The full mesh's density of states is within 3% of the converged one. There were 2 runs, in which the phonons' mesh, the k-points and the Fermi surface's mesh stood for supercells of the following widths. At 15, 29 and 88 Å, the Fermi surface wasn't well resolved, and λ was 0.18. The run at 15, 29 and 117 Å gave this result. The phonons' own mesh wasn't refined. The phonons were calculated directly at none of the wavevectors that would double the primitive cell, so an instability there could be missed.", "The remaining notes are on the crystal's structure and ground state.", "Learned potentials relaxed some other structures of this formula and put them higher, and DFT didn't calculate them, so one may still be lower.", "Spin–orbit coupling takes the ground state's density of states at the Fermi level from 0.14 to 0.17 per eV per atom."]}, "run_times": {"this_property": ["PBEsol single point, 2 runs (8 atoms): 4 s (686 k-points) and 5 s (5×5×5 k-mesh) on 4 vCPUs.", "PBEsol relaxation (8 atoms, 432 k-points, 5 steps): 6 s on 4 vCPUs (AMD EPYC 9R45).", "PBEsol+SOC DFPT electron–phonon coupling with its ground state, Boltzmann resistivity and Eliashberg equations (8 atoms, 6×6×6 k-mesh, 3×3×3 q-mesh, 18×18×18 fine k- and q-mesh): 2.7 h on 60 vCPUs (AMD EPYC).", "PBEsol+SOC DFPT electron–phonon coupling with its ground state, Boltzmann resistivity and Eliashberg equations (8 atoms, 6×6×6 k-mesh, 3×3×3 q-mesh, 24×24×24 fine k- and q-mesh): 22 min on 60 vCPUs (Intel Xeon).", "Together these used 181 vCPU-hours."]}}